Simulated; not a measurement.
{"formula": "Li4PdCd", "space_group": "Cmcm", "property": "optical response and colour of a metal", "method": {"name": "r²SCAN", "program": "dft", "known_error": "In our tests on 21 metals, its reflectance near 633 nm missed the measured one by 4 percentage points in the median, but by 19 to 28 in copper, TiN and AuAl₂, and in an earlier test by 38 in VN."}, "notes": ["The spectrum is that of independent particles, without local fields or spin–orbit coupling. The free electrons' damping isn't calculated, but taken as 0.1 eV. The transitions between bands are smeared by 0.1 eV, and their lifetimes, which would smooth peaks and dips, are left out.", "A reflectance is a flat surface's at normal incidence, and the colour is that of its mirror reflection in daylight. They and ε are means over polarisations. The film is free-standing and has that mean ε, and the sunlight is AM1.5G. The sphere is far smaller than the wavelength, and a value for a range is a mean over photon energy. The dip is the lowest clear local minimum from 390 to 750 nm, and its place is only rough.", "The lowest plasmon is taken as the first energy at which ε₁ rises through zero with an ε₂ under 2, or under 5 if that zero is sharp. The strongest peak of energy loss can lie far higher."], "values": {"unscreened_plasma_energy_of_free_electrons_eV": 5.72, "least_unscreened_plasma_energy_over_polarisations_eV": 5.0, "polarisation_of_plasmon_and_onset": "along a", "lowest_plasmon_eV": 6.64, "interband_onset_eV": null, "reflectance_percent": {"450 nm": 58, "550 nm": 75, "633 nm": 80, "650 nm": 81}, "permittivity_at_633_nm": {"ε1": -12, "ε2": 5.3}, "dip_in_reflectance": {"wavelength_nm": 450, "reflectance_percent": 58}, "interband_ε2": {"0.5 eV": 48, "0.75 eV": 25, "1 eV": 25, "1.25 eV": 13, "1.5 eV": 8.2, "2 eV": 4.8, "3 eV": 5.3, "5 eV": 1.7}, "plasmonic_quality_−ε1/ε2_at_633_nm": 2.3, "colour_CIELAB": {"L*": 89, "a*": 1, "b*": 13, "C*": 13}, "sunlight_absorbed_by_an_opaque_piece_percent": 21, "daylight_through_a_10_nm_film_percent": 51, "width_of_hyperbolic_range_eV": 0.0, "absorption_of_a_small_sphere_in_water_um2_per_um3": {"400 to 700 nm": 33, "700 to 1350 nm": 2.8}, "mean_interband_ε2_from_800_to_2500_nm": 21}, "structure": {"cell": {"a": 5.509, "b": 15.46, "c": 4.44}, "sites": [["Li", "8g", 0.2298, 0.0419, 0.25], ["Li", "8g", 0.2437, 0.208, 0.25], ["Pd", "4c", 0, 0.8737, 0.25], ["Cd", "4c", 0, 0.3781, 0.25]], "relaxed_in": "r²SCAN", "starting_structure": "a calculated one from the Alexandria database"}, "ground_state": {"method": "r²SCAN", "program": "dft", "energy_above_hull_meV_per_atom": 6, "magnetic_order": "none"}, "notes_on_the_results": {"notes": ["The free electrons' plasma energy is 5.72 eV (6.6 along a, 5.0 along b and 5.4 along c). The plasmon is given for light polarised along a, where the crystal conducts best. With the transitions between bands, the lowest plasmon lies at 6.64 eV, where that polarisation's ε₁ rises through zero and ε₂, with the free electrons' part, is 1.3. By axis, the lowest plasmons are: 6.64 eV along a, 5.12 eV along b and 7.00 eV along c.", "Up to 8 eV, the mean ε₂ of the transitions between bands has a local peak of 5.8 at 2.8 eV. For light polarised along a, the ε₂ of the transitions between bands is already over 1 at 0.3 eV, the lowest energy that is looked at, so no onset is given. A clear window, in which it stays under 1 just above the plasmon, is looked for only where the plasmon lies under 5 eV.", "At 633 nm, by axis, ε is −15 + 1.8i along a, −11 + 6.4i along b and −10 + 7.9i along c. Depending on the polarisation, it reflects 95% along a, 75% along b and 71% along c, a contrast of 23 points by the unrounded values.", "Between 0.5 and 5 eV, a small sphere of it in water absorbs with its most prominent peak at 3.99 eV, where its cross-section for each volume is 183 μm² per μm³ and ε is −2.8 + 2.0i for the polarisation that absorbs most. The sphere's plasmon needs ε₁ near −3.5 and a small ε₂.", "From 6.64 eV to 7.27 eV, ε₁ is negative for one polarisation and positive for another, and that is the widest of several such stretches. But to count as hyperbolic it has to be larger in size than ε₂ in both, and no such range is 0.05 eV wide. Within that stretch it comes nearest at 6.97 eV, where ε is 0.12 + 1.4i along a, −0.14 + 1.7i along b and −0.02 + 1.6i along c."]}, "run_times": {"this_property": ["r²SCAN single point with independent-particle optics (12 atoms, 336 k-points, 168-point k-mesh for the optics, 121 bands, k·p interpolation between the k-points): 3.1 min on 4 vCPUs (Intel Xeon)."]}}